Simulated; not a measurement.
{"series": "Knocking Hf, kicked with any ligands of its own, off hydroxylated monoclinic HfO₂(-111), with 2.3 terminal OH and 2.3 bridging OH per nm², along the normal, after a modification (OH replaced by F)", "what_changes": "the coverage, and with it the site", "about": "These values are gathered from the members' own records, and the series may have further members that aren't given here. A pair of members is compared in the methods that have both. The methods disagree on it if two put it in opposite orders, each by more than any stated margin, and it's otherwise too close to tell if one is within that margin. Signs are counted likewise. A percentage is null where the mean size is within the margin. Agreement between methods doesn't show that they're right.", "quantities": [{"quantity": "the least kick that takes it off, in eV", "methods_and_checks": ["Molecular dynamics in r²SCAN in VASP, on few k-points, with each threshold found to within 3%. Where surfaces are compared, each has one site, chosen for its few bonds to the host, and beside a foreign atom if any is. It needn't be the easiest site. A group's atoms all get the same velocity, and the threshold for a recoil of just one of them could be quite different. A sample was searched again in other functionals. Three thresholds in r²SCAN were checked against electron-beam damage. A threshold's largest part is the energy to free an atom, which was checked by 24 elements' cohesive energies, without zero-point or spin–orbit terms. In r²SCAN those are a mean of 0.36 eV (6%) off, and the differences between elements 0.51 eV (25%), of which 94% have the right sign. The three thresholds meet the marks that were set beforehand, and those differences miss theirs, of 20%. Neither check has a surface of this sort, so it's unchecked."], "members": [{"member": "none: Hf from atom 105, with 6 bonds to O", "note": "HfO₂(OH) leaves. After a weaker kick it comes back while moving fast sideways, and might then bounce off. Its own record lists doubts.", "r²SCAN": 21.5}, {"member": "4 in the cell, or 3.1 per nm²: HfF from atom 107, with 6 bonds to F and O", "note": "HfF₂O leaves. Its own record lists doubts.", "r²SCAN": 22.0}, {"member": "6 in the cell, or 4.6 per nm²: Hf from atom 65, with 7 bonds to F and O", "note": "HfF₂O leaves. Its own record lists doubts.", "r²SCAN": 22.7}]}, {"quantity": "the frozen removal energy, in eV", "methods_and_checks": ["In VASP, on few k-points. The energy to take the kicked atoms far away with every atom frozen, theirs and the slab's, as single points on the r²SCAN structure. The slab and the free atoms are each neutral, and each the lowest that a few starting spins led to. The other methods start from r²SCAN's electronic states, and only rVV10 has long-range dispersion. Nothing relaxes, so it's more than a desorption energy. It can't be measured."], "members": [{"member": "none: Hf from atom 105, with 6 bonds to O", "note": "Its own record lists doubts.", "r²SCAN": 24.6, "r²SCAN+rVV10": 24.93, "PBEsol": 24.55, "RPBE": 22.16, "HSE06": 24.7}, {"member": "4 in the cell, or 3.1 per nm²: HfF from atom 107, with 6 bonds to F and O", "note": "Its own record lists doubts.", "r²SCAN": 20.57, "r²SCAN+rVV10": 20.93, "PBEsol": 20.24, "RPBE": 18.09, "HSE06": 20.63}, {"member": "6 in the cell, or 4.6 per nm²: Hf from atom 65, with 7 bonds to F and O", "note": "Its own record lists doubts.", "r²SCAN": 25.67, "r²SCAN+rVV10": 26.01, "PBEsol": 25.62, "RPBE": 23.25, "HSE06": 25.67}], "agreement": {"margin": 0.1, "all methods": {"on_each_member's_sign": {"agree": 3, "disagree": 0}, "on_each_pair's_order": {"agree": 3, "disagree": 0}}, "r²SCAN+rVV10 against r²SCAN": {"on_each_member's_sign": {"agree": 3, "disagree": 0}, "on_each_pair's_order": {"agree": 3, "disagree": 0}, "mean_difference": 0.343, "mean_absolute_difference_as_percent_of_the_mean_size": 1.5, "mean_absolute_difference_in_changes_between_members_as_percent_of_their_mean_size": 0.6}, "PBEsol against r²SCAN": {"on_each_member's_sign": {"agree": 3, "disagree": 0}, "on_each_pair's_order": {"agree": 3, "disagree": 0}, "mean_difference": -0.143, "mean_absolute_difference_as_percent_of_the_mean_size": 0.6, "mean_absolute_difference_in_changes_between_members_as_percent_of_their_mean_size": 5.5}, "RPBE against r²SCAN": {"on_each_member's_sign": {"agree": 3, "disagree": 0}, "on_each_pair's_order": {"agree": 3, "disagree": 0}, "mean_difference": -2.45, "mean_absolute_difference_as_percent_of_the_mean_size": 10.4, "mean_absolute_difference_in_changes_between_members_as_percent_of_their_mean_size": 1.2}, "HSE06 against r²SCAN": {"on_each_member's_sign": {"agree": 3, "disagree": 0}, "on_each_pair's_order": {"agree": 3, "disagree": 0}, "mean_difference": 0.0533, "mean_absolute_difference_as_percent_of_the_mean_size": 0.2, "mean_absolute_difference_in_changes_between_members_as_percent_of_their_mean_size": 2.0}}}]}